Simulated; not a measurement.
{"formula": "C8H14CuN4O6", "space_group": "P2_1", "property": "magnetic ground state among collinear orders", "method": {"name": "r²SCAN+rVV10", "program": "dft", "known_error": "On insulators without a U in our tests, it told rightly whether a magnet has a net moment or is an antiferromagnet in 124 of 135, missed measured ordered moments by 0.4 μB on average, and gave an order to 9 of 22 that really have none. Its competing phases and elements may have used one too. Put on one zero, their energies agreed within 0.13 meV per atom in nine of ten, but about one magnetic run in fifty ended in another state."}, "notes": ["The moments are spins alone, and a site's is that within a sphere whose radius is about 0.4 of its atom's shortest bond.", "A label such as O1 counts that element's sites, in the structure's order.", "r²SCAN binds monovalent Cu in oxides too weakly against divalent Cu and the metal, by about 0.1 eV for each Cu atom in our test against measurement. So it makes Cu₂O unstable against CuO and Cu, though the real one is stable.", "Without a U, the gap in r²SCAN+rVV10 of a compound with moments on an open d shell can be several times too narrow."], "caution": "Some of these results are doubtful; see the notes after them.", "values": {"magnetic_order": "ferromagnetic", "kind_of_order_is_decided_in_this_method": false, "net_moment_μB_per_formula_unit": 1.0, "magnetisation_T": 0.042, "site_moments_μB": {"Cu": 0.66, "O1": 0.06, "O4": 0.06, "N4": 0.03}, "list_of_orders": [{"order": "spins opposed in all of the Cu–Cu pairs at 4.94 Å, none at 6.02 Å and all at 9.90 Å", "energy_meV_per_magnetic_atom": -0.1}, {"order": "spins opposed in all of the Cu–Cu pairs at 4.94 Å, none at 6.02 Å and half at 9.90 Å", "energy_meV_per_magnetic_atom": -0.1}, {"order": "spins opposed in all of the Cu–Cu pairs at 4.94 Å, none at 6.02 Å and none at 9.90 Å", "energy_meV_per_magnetic_atom": -0.1}, {"order": "spins opposed in all of the Cu–Cu pairs at 4.94 Å, all at 6.02 Å and half at 9.90 Å", "energy_meV_per_magnetic_atom": 0.0}, {"order": "parallel spins", "energy_meV_per_magnetic_atom": 0}]}, "structure": {"cell": {"a": 4.94, "b": 18.733, "c": 6.021, "beta": 98.44}, "sites": [["Cu", "2a", 0.1844, 0.0039, 0.2435], ["C", "2a", 0.0317, 0.872, 0.0622], ["C", "2a", 0.079, 0.6184, 0.1214], ["C", "2a", 0.0669, 0.1276, 0.4948], ["C", "2a", 0.1532, 0.1351, 0.7492], ["C", "2a", 0.2013, 0.9056, 0.8975], ["C", "2a", 0.3146, 0.1424, 0.3761], ["C", "2a", 0.3368, 0.8516, 0.7636], ["C", "2a", 0.4862, 0.8866, 0.5899], ["O", "2a", 0.0237, 0.4146, 0.7818], ["O", "2a", 0.0559, 0.3104, 0.9597], ["O", "2a", 0.1629, 0.5559, 0.1126], ["O", "2a", 0.3872, 0.0926, 0.2498], ["O", "2a", 0.4379, 0.1997, 0.4035], ["O", "2a", 0.4808, 0.9525, 0.5593], ["N", "2a", 0.0489, 0.5563, 0.5701], ["N", "2a", 0.1851, 0.6725, 0.0188], ["N", "2a", 0.3773, 0.3422, 0.526], ["N", "2a", 0.39, 0.9573, 0.0236], ["H", "2a", 0.0867, 0.6685, 0.5599], ["H", "2a", 0.0905, 0.5297, 0.4307], ["H", "2a", 0.1098, 0.7231, 1.0225], ["H", "2a", 0.0548, 0.9374, 0.7835], ["H", "2a", 0.2359, 0.5628, 0.6661], ["H", "2a", 0.1814, 0.8154, 0.6782], ["H", "2a", 0.2306, 0.1891, 0.7836], ["H", "2a", 0.2487, 0.363, 0.627], ["H", "2a", 0.34, 0.6623, 0.9299], ["H", "2a", 0.3184, 0.0974, 0.8045], ["H", "2a", 0.3763, 0.2888, 0.4933], ["H", "2a", 0.4708, 0.9905, 0.9159], ["H", "2a", 0.4458, 0.4319, 0.8877], ["H", "2a", 0.4819, 0.8183, 0.8731]], "relaxed_in": "r²SCAN+rVV10", "starting_structure": "a measured one from the Crystallography Open Database"}, "ground_state": {"method": "r²SCAN+rVV10", "program": "dft", "energy_above_hull_meV_per_atom": 117}, "notes_on_the_results": {"notes": ["By their coarse meshes of k-points, the list's energies can be several meV off.", "The lowest orders that were compared lie within 1 meV per magnetic atom of each other, so in this method the crystal would order only below about 10 K, if at all, unless other pairs of spins couple more strongly.", "Its volume ends 5% smaller than in the measured structure from which it began. The calculation leaves out thermal and zero-point expansion.", "The magnetic order is undecided, since the lowest states are too close to rank with confidence. One of them has opposed spins and no net moment, and the values are for another.", "This is the lowest state found from 13 collinear starts. The list's distances and energies, per Cu, are from rougher runs with fewer k-points, on the structure relaxed from parallel spins. The differences below zero are too small for those runs to tell, and the lowest had no final run. In the rougher runs, an opposed order at 0.0 meV per Cu has a gap in r²SCAN+rVV10 that is 0.08 eV wider than parallel spins'. The list leaves out further states, from 0.0 up."]}}